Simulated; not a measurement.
{"series": "A film of a tetragonal (P4mm) perovskite-type crystal (001), 9 cation planes thick, ending in AO, at the polar bulk's lattice, between RuO₂-ended SrRuO₃(001) electrodes", "what_changes": "the film", "about": "These values are gathered from the members' own records, and the series may have further members that aren't given here. A pair of members is compared in the methods that have both. The methods disagree on it if two put it in opposite orders, each by more than any stated margin, and it's otherwise too close to tell if one is within that margin. Signs are counted likewise. A percentage is null where the mean size is within the margin. Agreement between methods doesn't show that they're right.", "quantities": [{"quantity": "the upward polarisation in the film's middle, as a share of the bulk's at the same strain, after relaxing from the upward state", "methods_and_checks": ["Each is a shorted, periodic stack at 0 K, relaxed in r²SCAN+rVV10 in VASP from one domain, with interfaces that the learned potential PET-MAD proposed. The other methods are single points on that structure. The electrodes are strained onto the film, by amounts and in cells that can differ between members. An alloy is one ordered arrangement. A stack with an electrode of pure Fe, Co or Ni has collinear spin, and any other has no spin, even if it's magnetic. The barriers' changes on switching also miss our mark. Eight are a mean of 0.7 eV (130%) from measured ones, which is worse than guessing no change. SrRuO₃'s screening length on BaTiO₃ is 2.1 and 3.4 times two measured ones. An electrode twice as thick moved two stacks' changes by 0.05 eV (14 and 10%). Faces of nearly the same energy can have very different barriers, and the search can miss a lower one. Between HfO₂, Hf₀.₅Zr₀.₅O₂ and ZrO₂ on one electrode, beyond the usual shift between those films, 30% of the barriers differed by over 0.25 eV (14% of their mean), and the worst by 2.5 eV, which can reverse the change on switching. So such a difference may come from the face that was found, and not from the film or electrode."], "members": [{"member": "BaTiO₃", "note": "Its cell has 16 Å², with an electrode strained by up to 1%. Polarised upwards: Its middle lost most of its polarisation across the film. It has doubts on spin and its thinness.", "r²SCAN+rVV10": 0.06}, {"member": "PbTiO₃", "note": "Its cell has 15 Å², with an electrode strained by up to 1%. It has doubts on spin, a band edge that may pin a lower method and its thinness.", "r²SCAN+rVV10": 0.33}]}]}